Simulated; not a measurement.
{"formula": "V3O5F", "space_group": "P2/m", "property": "a calculation that gave no result", "of": {"calculation": "magnetocrystalline anisotropy", "settings": {"functional": "r2SCAN", "self-consistent": false}}, "method": {"name": "magnetocrystalline anisotropy, for the crystal as relaxed in r²SCAN+U (U = 1 eV on V)", "program": "dft"}, "notes": ["The remaining notes are on the crystal's structure and ground state.", "In our tests on oxides, the gap in r²SCAN with a U missed measured ones by 0.5 eV on average, and was about as often too wide as too narrow.", "r²SCAN+U can choose the wrong magnetic order, or give one to a crystal that really has none."], "structure": {"cell": {"a": 4.54, "b": 2.977, "c": 13.651, "beta": 92.82}, "sites": [["V", "1a", 0, 0, 0], ["V", "1h", 0.5, 0.5, 0.5], ["V", "2m", 0.0229, 0, 0.6576], ["V", "2n", 0.4668, 0.5, 0.8437], ["O", "2m", 0.2946, 0, 0.4308], ["O", "2m", 0.2982, 0, 0.7656], ["O", "2m", 0.3001, 0, 0.1059], ["O", "2n", 0.2006, 0.5, 0.6003], ["O", "2n", 0.2072, 0.5, 0.9339], ["F", "2n", 0.1932, 0.5, 0.2691]], "relaxed_in": "r²SCAN+U (U = 1 eV on V)", "starting_structure": "a calculated one from the Alexandria database"}, "ground_state": {"method": "r²SCAN+U", "program": "dft", "energy_above_hull_meV_per_atom": 0, "magnetic_order": "ferromagnetic"}, "notes_on_the_results": {"notes": ["The anisotropy is not settled, since the spins' response to spin–orbit coupling comes out unstable. An unstable response may be the method's fault, or the calculated collinear order may be no minimum."]}, "run_times": {"this_calculation": ["r²SCAN single point with force-theorem magnetic anisotropy, stopped by an error, 3 runs (18 atoms, 84 k-points, spin-polarised): 61 to 83 s each on 16 vCPUs (Intel Xeon), summing to 3.7 min."]}}